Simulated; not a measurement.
{"material": "Au₂Ga on InAlP₂(001)", "family": "metallic compounds on III–V and II–VI semiconductors", "design": {"semiconductor": "InAlP2", "face": "(001)", "contact": "Au2Ga"}, "name": "Au₂Ga on InAlP₂(001)", "semiconductor": "InAlP2", "semiconductor_face": "(001)", "contact": "Au2Ga", "contact_structure": "relaxed from COD 1510410", "contact_space_group": "Cmc2_1", "spin": "none, so any magnetic order is left out", "terminating_element": null, "segregated_element": null, "method": "Periodic cells of alternating semiconductor and contact, each with two interfaces and its own orientation of the contact, which takes the strain. The learned potential PET-MAD chose each cell's endings and arrangement. Our DFT code then relaxed all but the semiconductor's middle in r²SCAN (PAW, 480 eV). A barrier joins r²SCAN's Fermi level to the bulk's HSE06 band edges through the electrostatic potential in that middle, with spin–orbit coupling in the valence edge. It and the interface energy are means of the cell's two interfaces. The interface energy is against the bulk semiconductor and the strained contact, whose strain energy is the learned potential's, at the chemical potentials given, which are in the middle of any range that is left free, and against the pure element for any added atoms. That with no reservoir has each cell at the potentials that favour it least, of those that the two crystals allow with the difference between the two mixed elements held as given. A relaxation has settled once its forces are under 0.12 eV/Å and the next step promises under 0.03 eV, or once they are under 0.35 eV/Å and two steps have gained under 0.03 eV.", "check_against_measurements": {"summary": "This method failed its comparison with measurements on such contacts. Against 47 published barriers of cleanly laid contacts on III–V crystals, nearly all pure metals and two on an antimony-covered face, it was 0.30 eV off (root mean square), and 0.19 eV too low on average. The difference between two contacts on one crystal was 0.22 eV off, which is worse than the 0.17 eV of predicting none, though the difference between two semiconductors under one metal did beat that. These compounds, the ordered alloys and interface energies are unchecked. So these values are this method's, and aren't known to be a real contact's.", "properties": {}}, "notes": ["every interface is clean and at 0 K; the search lets the outer 3 to 4 Å of each crystal mix, which for a reactive metal can take up most or all of the contact, as that may be only 11 Å thick", "the search is short and can miss the lowest arrangement, and the barriers have no image lowering or band bending", "the k-mesh is shifted to leave out the zone's centre, so states at a band's very edge aren't sampled; a negative barrier means that the Fermi level lies in the band, and its size is rough", "VASP supplied the band edges' small steps from the k-mesh to the true extrema, and the spin–orbit shift", "the two mixed elements' chemical potentials differ as the energies of formation of InP and AlP do, or as nearly as the contact allows", "InAlP₂ is an ordered crystal, which stands for the alloy with equal parts"], "caution": "Some of these results are doubtful; see the notes after them.", "electron_barrier_eV": 1.29, "hole_barrier_eV": 0.94, "hse06_band_gap_eV": 2.23, "interface_energy_J_per_m2": 0.44, "interface_energy_with_no_reservoir_J_per_m2": 0.65, "values_are": "means over the cells", "cells_without_a_result": 0, "barrier_standard_error_eV": 0.08, "barrier_standard_error_is": "from the 0.14 eV by which such a contact's cells usually scatter", "chemical_potentials_against_the_elements_eV": {"In": -0.36, "Al": -1.1, "P": -0.36, "Au": -0.1, "Ga": -0.21}, "cells": [{"contact_face": "(010)", "contact_strains_percent": [4.6, -6.8], "area_angstrom2": 112.7, "formula": "Al28Au88Ga44In35P56", "electron_barrier_eV": 1.3, "hole_barrier_eV": 0.93, "interface_energy_J_per_m2": 0.38, "k_mesh": [4, 2, 1], "largest_force_eV_per_angstrom": 0.035, "relaxation_settled": true, "thickest_mixed_layer_angstrom": 0.0, "contact_atoms": 132, "contact_atoms_over_3.6_angstrom_from_the_semiconductors": 105, "structure_from_the_learned_potential": {"lattice_angstrom": [[4.012, 8.024, 0.0], [-12.035, 4.012, 0.0], [4.743, 0.506, 45.86]], "species": ["Au", "Au", "Au", "Au", "Au", "Au", "Au", "Au", "Au", "Au", "Ga", "Ga", "Ga", "Ga", "Au", "Ga", "Au", "Au", "Au", "Au", "Au", "Au", "Au", "Au", "In", "In", "In", "In", "In", "In", "In", "P", "P", "P", "P", "P", "P", "P", "Al", "Al", "Al", "Al", "Al", "Al", "Al", "P", "P", "P", "P", "P", "P", "P", "In", "In", "In", "In", "In", "In", "In", "P", "P", "P", "P", "P", "P", "P", "Al", "Al", "Al", "Al", "Al", "Al", "Al", "P", "P", "P", "P", "P", "P", "P", "In", "In", "In", "In", "In", "In", "In", "P", "P", "P", "P", "P", "P", "P", "Al", "Al", "Al", "Al", "Al", "Al", "Al", "P", "P", "P", "P", "P", "P", "P", "In", "In", "In", "In", "In", "In", "In", "P", "P", "P", "P", "P", "P", "P", "Al", "Al", "Al", "Al", "Al", "Al", "Al", "P", "P", "P", "P", "P", "P", "P", "In", "In", "In", "In", "In", "In", "In", "Au", "Au", "Au", "Au", "Au", "Au", "Au", "Ga", "Au", "Au", "Ga", "Au", "Ga", "Ga", "Au", "Au", "Ga", "Au", "Au", "Ga", "Ga", "Ga", "Ga", "Au", "Au", "Au", "Au", "Au", "Au", "Au", "Au", "Au", "Au", "Au", "Au", "Au", "Au", "Au", "Ga", "Ga", "Ga", "Ga", "Ga", "Ga", "Ga", "Ga", "Ga", "Ga", "Au", "Au", "Au", "Au", "Au", "Au", "Au", "Au", "Au", "Au", "Au", "Au", "Au", "Au", "Au", "Ga", "Ga", "Ga", "Ga", "Ga", "Au", "Au", "Au", "Au", "Au", "Au", "Au", "Au", "Au", "Au", "Ga", "Ga", "Ga", "Ga", "Ga", "Au", "Au", "Au", "Au", "Au", "Au", "Au", "Au", "Au", "Au", "Au", "Au", "Au", "Au", "Au", "Ga", "Ga", "Ga", "Ga", "Ga", "Ga", "Ga", "Ga", "Ga", "Ga"], "cartesian_positions_angstrom": [[-9.072, 4.498, -14.36], [3.011, 7.93, -14.411], [-6.286, 5.504, -14.425], [2.404, 5.081, -14.42], [-3.74, 3.6, -14.211], [-2.525, 6.187, -13.738], [-6.147, 9.924, -13.965], [0.259, 7.075, -13.805], [-6.744, 2.683, -14.068], [-0.095, 2.256, -12.818], [-4.786, 6.413, -12.566], [0.059, 4.87, -12.5], [-8.154, 6.003, -12.504], [-3.657, 1.644, -12.302], [-4.154, 8.96, -12.116], [-8.233, 10.164, -12.415], [-1.534, 7.988, -11.73], [-2.256, 4.048, -11.726], [-5.098, 3.923, -11.657], [-6.735, 7.995, -11.656], [-10.543, 4.073, -11.787], [-9.677, 8.04, -11.711], [2.354, 8.168, -11.654], [-7.824, 3.683, -11.418], [-2.016, 9.931, -9.905], [-5.971, 10.078, -9.936], [-2.009, 6.021, -9.896], [-6.082, 5.885, -9.893], [2.005, 6.12, -9.874], [-1.988, 2.096, -9.789], [-10.095, 6.055, -9.912], [-4.033, 6.034, -8.327], [-4.003, 10.01, -8.283], [-0.003, 6.034, -8.302], [-4.037, 2.017, -8.273], [-7.995, 10.034, -8.309], [-8.072, 5.99, -8.301], [0.014, 2.031, -8.25], [-4.018, 4.032, -7.004], [-4.024, 8.012, -6.992], [-8.021, 4.003, -6.991], [-8.011, 8.021, -7.022], [0.001, 8.035, -6.99], [-8.016, 12.022, -6.993], [0.019, 4.044, -6.977], [-10.025, 4.009, -5.691], [2.027, 4.016, -5.697], [-6.014, 4.015, -5.692], [-6.022, 8.018, -5.694], [2.01, 8.023, -5.697], [-2.005, 4.019, -5.703], [-2.01, 8.02, -5.698], [-6.018, 10.03, -4.14], [-10.03, 6.018, -4.14], [-2.006, 10.03, -4.14], [-6.018, 6.018, -4.14], [2.006, 6.018, -4.14], [-2.006, 2.006, -4.14], [-2.006, 6.018, -4.14], [-4.012, 10.03, -2.588], [-8.024, 6.018, -2.588], [-4.012, 2.006, -2.588], [-4.012, 6.018, -2.588], [-8.024, 10.03, -2.588], [0.0, 2.006, -2.588], [0.0, 6.018, -2.588], [-8.024, 4.012, -1.294], [-8.024, 8.024, -1.294], [-4.012, 4.012, -1.294], [-4.012, 8.024, -1.294], [0.0, 0.0, -1.294], [0.0, 4.012, -1.294], [0.0, 8.024, -1.294], [-10.03, 4.012, 0.0], [2.006, 4.012, 0.0], [-6.018, 4.012, 0.0], [-6.018, 8.024, 0.0], [2.006, 8.024, 0.0], [-2.006, 4.012, 0.0], [-2.006, 8.024, 0.0], [-6.018, 10.03, 1.552], [-10.03, 6.018, 1.552], [-2.006, 10.03, 1.552], [-6.018, 6.018, 1.552], [2.006, 6.018, 1.552], [-2.006, 2.006, 1.552], [-2.006, 6.018, 1.552], [-4.012, 10.03, 3.104], [-8.024, 6.018, 3.104], [-4.012, 2.006, 3.104], [-4.012, 6.018, 3.104], [-8.024, 10.03, 3.104], [0.0, 2.006, 3.104], [0.0, 6.018, 3.104], [-8.024, 4.012, 4.398], [-8.024, 8.024, 4.398], [-4.012, 4.012, 4.398], [-4.012, 8.024, 4.398], [0.0, 0.0, 4.398], [0.0, 4.012, 4.398], [0.0, 8.024, 4.398], [-10.031, 4.01, 5.687], [2.006, 3.987, 5.699], [-6.017, 4.007, 5.691], [-6.018, 8.019, 5.698], [2.007, 8.017, 5.686], [-2.004, 4.002, 5.69], [-2.007, 8.023, 5.687], [2.014, 6.007, 7.237], [-2.003, 1.998, 7.248], [-2.013, 6.016, 7.238], [-1.999, 10.025, 7.252], [-6.022, 10.034, 7.249], [-6.034, 6.01, 7.256], [-10.045, 5.996, 7.274], [0.002, 6.007, 8.772], [-4.002, 1.998, 8.806], [-4.012, 10.049, 8.797], [-4.016, 6.013, 8.795], [-8.025, 10.022, 8.805], [-0.021, 1.956, 8.833], [-8.034, 5.987, 8.828], [-0.016, 4.004, 10.069], [0.05, 7.998, 10.086], [-4.018, 4.01, 10.103], [-4.016, 8.037, 10.068], [-8.03, 8.014, 10.097], [-8.018, 3.992, 10.156], [3.996, 7.975, 10.166], [-2.014, 3.986, 11.381], [-1.978, 8.074, 11.301], [1.981, 4.036, 11.341], [-6.011, 8.002, 11.363], [-6.0, 4.036, 11.452], [-10.031, 3.982, 11.465], [1.995, 7.927, 11.493], [-2.072, 6.084, 12.846], [-10.147, 6.077, 12.923], [-1.931, 1.974, 12.985], [-6.017, 6.057, 13.04], [-6.082, 9.971, 12.995], [-5.816, 2.0, 12.98], [1.802, 5.891, 13.123], [-3.999, 6.578, 14.784], [-8.1, 6.487, 14.713], [-3.984, 9.557, 14.663], [-8.056, 9.353, 14.745], [0.034, 1.905, 14.82], [-0.309, 5.546, 14.837], [-3.829, 2.232, 14.895], [-7.957, 3.991, 15.219], [-5.438, 4.351, 15.851], [-1.59, 8.095, 15.188], [-2.552, 4.388, 15.408], [1.703, 4.014, 15.824], [-7.868, 11.571, 15.897], [-5.918, 9.114, 16.318], [-9.794, 5.227, 16.718], [-1.921, 0.955, 16.6], [0.2, 7.325, 16.85], [-6.296, 6.69, 17.018], [-3.674, 8.074, 17.281], [0.022, 2.547, 17.452], [-2.005, 10.031, 16.897], [-8.506, 7.797, 17.54], [-3.442, 2.692, 17.803], [-0.469, 5.042, 17.74], [2.629, 6.251, 17.718], [-7.477, 3.937, 17.918], [-3.352, 5.265, 17.719], [-6.41, 10.935, 18.04], [-1.509, 7.449, 19.055], [1.462, 8.439, 19.329], [-4.938, 6.811, 19.551], [0.904, 1.323, 19.577], [-8.127, 6.153, 19.535], [-5.383, 2.22, 19.436], [-1.516, 3.132, 19.606], [-4.295, 9.58, 19.568], [1.684, 4.061, 19.54], [-7.28, 8.877, 19.702], [-6.035, 4.614, 20.177], [-2.798, 5.401, 20.272], [-9.107, 3.867, 20.311], [0.458, 6.195, 20.16], [3.68, 7.18, 20.199], [-2.503, 8.839, 21.425], [-3.373, 1.835, 21.329], [-5.668, 8.24, 21.71], [0.022, 2.576, 21.769], [-8.802, 7.46, 21.717], [-7.743, 5.157, 22.269], [-4.662, 5.887, 22.268], [-10.814, 4.343, 22.339], [-1.314, 6.656, 22.051], [1.855, 7.65, 22.065], [-5.442, 3.111, 22.264], [-2.2, 3.9, 22.314], [-4.414, 10.391, 22.395], [1.105, 4.833, 22.317], [-7.818, 9.724, 22.421], [-0.249, 8.811, 23.679], [-0.804, 1.481, 23.996], [-3.177, 7.872, 23.846], [-9.722, 6.48, 24.013], [-6.622, 7.218, 23.951], [-4.954, 4.754, 24.535], [-1.884, 5.515, 24.398], [-8.385, 4.071, 24.538], [1.506, 6.754, 24.408], [4.764, 7.206, 24.64], [-6.272, 2.487, 24.904], [-2.95, 3.032, 24.863], [-5.194, 9.532, 24.92], [0.407, 4.363, 24.966], [-8.627, 8.981, 25.023], [2.868, 7.869, 26.392], [-10.074, 4.798, 26.393], [-0.421, 7.109, 26.083], [-6.842, 5.417, 26.21], [-3.563, 6.273, 26.243], [-3.34, 1.289, 26.83], [-0.205, 2.309, 26.526], [-2.5, 8.635, 26.662], [3.138, 3.056, 26.776], [-5.78, 7.725, 26.691], [-4.16, 3.725, 27.293], [-1.028, 4.628, 27.355], [-6.966, 2.986, 27.636], [2.469, 5.367, 27.678], [-6.617, 10.14, 27.27], [1.633, 7.673, 29.026], [0.657, 0.326, 28.913], [-1.715, 7.036, 28.687], [-8.176, 5.466, 28.786], [-5.077, 6.025, 28.765], [-1.658, 2.348, 28.888], [1.266, 3.112, 28.869], [-4.612, 1.656, 29.219], [-7.137, 8.146, 29.283], [-4.193, 8.716, 28.754], [-2.799, 4.664, 29.386], [0.388, 5.524, 29.54], [-6.13, 3.9, 29.9], [3.71, 6.235, 30.043], [-9.148, 3.078, 29.296], [-3.004, 0.916, 31.193], [0.011, 1.77, 30.977], [-2.48, 8.38, 30.814], [3.219, 3.02, 30.892], [-5.644, 7.179, 31.199]]}, "structure_relaxed_in_r2scan": {"lattice_angstrom": [[4.012, 8.024, 0.0], [-12.035, 4.012, 0.0], [4.788, 0.506, 45.813]], "species": ["Au", "Au", "Au", "Au", "Au", "Au", "Au", "Au", "Au", "Au", "Ga", "Ga", "Ga", "Ga", "Au", "Ga", "Au", "Au", "Au", "Au", "Au", "Au", "Au", "Au", "In", "In", "In", "In", "In", "In", "In", "P", "P", "P", "P", "P", "P", "P", "Al", "Al", "Al", "Al", "Al", "Al", "Al", "P", "P", "P", "P", "P", "P", "P", "In", "In", "In", "In", "In", "In", "In", "P", "P", "P", "P", "P", "P", "P", "Al", "Al", "Al", "Al", "Al", "Al", "Al", "P", "P", "P", "P", "P", "P", "P", "In", "In", "In", "In", "In", "In", "In", "P", "P", "P", "P", "P", "P", "P", "Al", "Al", "Al", "Al", "Al", "Al", "Al", "P", "P", "P", "P", "P", "P", "P", "In", "In", "In", "In", "In", "In", "In", "P", "P", "P", "P", "P", "P", "P", "Al", "Al", "Al", "Al", "Al", "Al", "Al", "P", "P", "P", "P", "P", "P", "P", "In", "In", "In", "In", "In", "In", "In", "Au", "Au", "Au", "Au", "Au", "Au", "Au", "Ga", "Au", "Au", "Ga", "Au", "Ga", "Ga", "Au", "Au", "Ga", "Au", "Au", "Ga", "Ga", "Ga", "Ga", "Au", "Au", "Au", "Au", "Au", "Au", "Au", "Au", "Au", "Au", "Au", "Au", "Au", "Au", "Au", "Ga", "Ga", "Ga", "Ga", "Ga", "Ga", "Ga", "Ga", "Ga", "Ga", "Au", "Au", "Au", "Au", "Au", "Au", "Au", "Au", "Au", "Au", "Au", "Au", "Au", "Au", "Au", "Ga", "Ga", "Ga", "Ga", "Ga", "Au", "Au", "Au", "Au", "Au", "Au", "Au", "Au", "Au", "Au", "Ga", "Ga", "Ga", "Ga", "Ga", "Au", "Au", "Au", "Au", "Au", "Au", "Au", "Au", "Au", "Au", "Au", "Au", "Au", "Au", "Au", "Ga", "Ga", "Ga", "Ga", "Ga", "Ga", "Ga", "Ga", "Ga", "Ga"], "cartesian_positions_angstrom": [[-9.173, 4.528, -14.378], [2.999, 7.979, -14.403], [-6.351, 5.537, -14.435], [2.395, 5.143, -14.414], [-3.746, 3.711, -14.161], [-2.433, 6.21, -13.663], [-6.114, 9.906, -13.915], [0.279, 7.195, -13.782], [-6.837, 2.718, -14.149], [-0.067, 2.312, -12.79], [-4.755, 6.267, -12.617], [-0.002, 4.925, -12.558], [-8.249, 5.984, -12.472], [-3.638, 1.638, -12.286], [-4.118, 8.834, -12.047], [-8.258, 10.185, -12.434], [-1.49, 7.98, -11.654], [-2.27, 4.025, -11.694], [-5.125, 3.866, -11.63], [-6.729, 7.954, -11.748], [-10.541, 4.079, -11.794], [-9.727, 8.062, -11.724], [2.392, 8.206, -11.646], [-7.846, 3.591, -11.544], [-2.051, 9.938, -9.876], [-5.968, 10.08, -9.96], [-2.003, 5.972, -9.846], [-6.063, 5.891, -9.928], [2.021, 6.12, -9.885], [-1.998, 2.118, -9.761], [-10.103, 6.055, -9.909], [-4.05, 6.032, -8.317], [-4.029, 10.002, -8.271], [0.024, 6.036, -8.294], [-4.05, 2.013, -8.268], [-7.98, 10.016, -8.324], [-8.057, 5.985, -8.331], [0.014, 2.022, -8.245], [-4.023, 4.03, -6.999], [-4.029, 8.002, -6.976], [-8.025, 4.006, -6.995], [-8.007, 8.009, -7.027], [0.002, 8.03, -6.981], [-8.007, 12.009, -6.998], [0.022, 4.039, -6.973], [-10.024, 4.011, -5.69], [2.033, 4.014, -5.697], [-6.021, 4.015, -5.693], [-6.028, 8.018, -5.688], [2.017, 8.021, -5.698], [-2.006, 4.018, -5.702], [-2.011, 8.02, -5.692], [-6.018, 10.03, -4.14], [-10.03, 6.018, -4.14], [-2.006, 10.03, -4.14], [-6.018, 6.018, -4.14], [2.006, 6.018, -4.14], [-2.006, 2.006, -4.14], [-2.006, 6.018, -4.14], [-4.012, 10.03, -2.588], [-8.024, 6.018, -2.588], [-4.012, 2.006, -2.588], [-4.012, 6.018, -2.588], [-8.024, 10.03, -2.588], [0.0, 2.006, -2.588], [0.0, 6.018, -2.588], [-8.024, 4.012, -1.294], [-8.024, 8.024, -1.294], [-4.012, 4.012, -1.294], [-4.012, 8.024, -1.294], [0.0, 0.0, -1.294], [0.0, 4.012, -1.294], [0.0, 8.024, -1.294], [-10.03, 4.012, 0.0], [2.006, 4.012, 0.0], [-6.018, 4.012, 0.0], [-6.018, 8.024, 0.0], [2.006, 8.024, 0.0], [-2.006, 4.012, 0.0], [-2.006, 8.024, 0.0], [-6.018, 10.03, 1.552], [-10.03, 6.018, 1.552], [-2.006, 10.03, 1.552], [-6.018, 6.018, 1.552], [2.006, 6.018, 1.552], [-2.006, 2.006, 1.552], [-2.006, 6.018, 1.552], [-4.012, 10.03, 3.104], [-8.024, 6.018, 3.104], [-4.012, 2.006, 3.104], [-4.012, 6.018, 3.104], [-8.024, 10.03, 3.104], [0.0, 2.006, 3.104], [0.0, 6.018, 3.104], [-8.024, 4.012, 4.398], [-8.024, 8.024, 4.398], [-4.012, 4.012, 4.398], [-4.012, 8.024, 4.398], [0.0, 0.0, 4.398], [0.0, 4.012, 4.398], [0.0, 8.024, 4.398], [-10.03, 4.021, 5.698], [2.007, 3.996, 5.705], [-6.017, 4.014, 5.7], [-6.02, 8.024, 5.703], [2.007, 8.026, 5.694], [-2.005, 4.013, 5.699], [-2.008, 8.032, 5.695], [2.019, 6.014, 7.239], [-2.001, 2.005, 7.253], [-2.017, 6.026, 7.246], [-2.0, 10.032, 7.258], [-6.02, 10.041, 7.248], [-6.033, 6.016, 7.261], [-10.037, 6.008, 7.283], [0.005, 6.025, 8.773], [-4.003, 2.014, 8.812], [-4.016, 10.057, 8.802], [-4.02, 6.03, 8.808], [-8.019, 10.027, 8.808], [-0.017, 1.975, 8.838], [-8.026, 6.002, 8.84], [-0.014, 4.026, 10.069], [0.04, 8.015, 10.089], [-4.029, 4.025, 10.111], [-4.025, 8.055, 10.084], [-8.024, 8.026, 10.113], [-8.018, 3.998, 10.161], [3.998, 7.986, 10.159], [-2.015, 4.039, 11.382], [-1.987, 8.098, 11.319], [1.982, 4.052, 11.35], [-6.012, 8.026, 11.414], [-6.005, 4.035, 11.469], [-10.033, 3.992, 11.466], [1.995, 7.95, 11.487], [-2.095, 6.118, 12.868], [-10.162, 6.083, 12.921], [-1.878, 2.016, 12.936], [-6.029, 6.048, 13.062], [-6.101, 10.01, 13.032], [-5.756, 2.014, 13.005], [1.785, 5.923, 13.105], [-4.003, 6.539, 14.817], [-8.134, 6.49, 14.732], [-3.952, 9.562, 14.687], [-8.083, 9.378, 14.766], [0.024, 1.934, 14.848], [-0.294, 5.664, 14.845], [-3.733, 2.21, 14.912], [-8.088, 4.005, 15.279], [-5.484, 4.27, 15.777], [-1.582, 8.147, 15.235], [-2.457, 4.376, 15.468], [1.657, 4.059, 15.815], [-7.724, 11.573, 15.972], [-5.919, 9.083, 16.32], [-9.789, 5.297, 16.85], [-1.864, 0.812, 16.575], [0.142, 7.336, 16.965], [-6.236, 6.66, 16.944], [-3.642, 8.08, 17.283], [-0.03, 2.553, 17.459], [-1.956, 10.012, 17.045], [-8.482, 7.718, 17.453], [-3.407, 2.606, 17.703], [-0.57, 5.021, 17.706], [2.615, 6.15, 17.683], [-7.418, 3.936, 17.903], [-3.457, 5.219, 17.709], [-6.319, 10.88, 18.058], [-1.547, 7.466, 19.128], [1.511, 8.36, 19.305], [-4.984, 6.82, 19.484], [0.856, 1.257, 19.514], [-8.234, 6.087, 19.489], [-5.226, 2.26, 19.533], [-1.624, 3.112, 19.576], [-4.217, 9.571, 19.587], [1.613, 4.038, 19.502], [-7.3, 8.785, 19.659], [-6.115, 4.633, 20.206], [-2.835, 5.4, 20.263], [-9.178, 3.791, 20.37], [0.426, 6.173, 20.168], [3.687, 7.08, 20.155], [-2.425, 8.839, 21.428], [-3.273, 1.8, 21.35], [-5.613, 8.249, 21.655], [0.056, 2.634, 21.646], [-8.792, 7.47, 21.654], [-7.875, 5.133, 22.261], [-4.68, 5.908, 22.194], [-10.995, 4.36, 22.296], [-1.369, 6.627, 22.082], [1.901, 7.61, 22.058], [-5.38, 3.127, 22.258], [-2.15, 3.88, 22.32], [-4.334, 10.34, 22.426], [1.14, 4.841, 22.324], [-7.717, 9.659, 22.411], [-0.218, 8.772, 23.634], [-0.911, 1.595, 23.948], [-3.166, 7.913, 23.907], [-9.74, 6.474, 23.983], [-6.632, 7.207, 23.905], [-5.135, 4.876, 24.482], [-1.908, 5.465, 24.411], [-8.339, 3.998, 24.545], [1.42, 6.674, 24.379], [4.683, 7.2, 24.572], [-6.142, 2.51, 24.902], [-3.099, 3.085, 24.828], [-5.249, 9.528, 24.921], [0.383, 4.295, 24.949], [-8.647, 8.949, 25.005], [2.772, 7.901, 26.274], [-10.103, 4.751, 26.295], [-0.515, 7.163, 26.027], [-6.967, 5.529, 26.198], [-3.63, 6.216, 26.189], [-3.396, 1.296, 26.793], [-0.227, 2.287, 26.499], [-2.667, 8.635, 26.58], [2.962, 3.061, 26.774], [-5.799, 7.76, 26.748], [-4.086, 3.73, 27.378], [-0.994, 4.676, 27.332], [-6.896, 3.015, 27.588], [2.474, 5.422, 27.654], [-6.698, 10.168, 27.247], [1.71, 7.706, 29.02], [0.717, 0.378, 28.9], [-1.746, 7.069, 28.627], [-8.164, 5.473, 28.752], [-5.079, 6.021, 28.731], [-1.513, 2.362, 28.829], [1.363, 3.174, 28.948], [-4.528, 1.624, 29.22], [-7.12, 8.153, 29.24], [-4.154, 8.736, 28.765], [-2.732, 4.684, 29.378], [0.384, 5.595, 29.466], [-6.115, 3.858, 29.882], [3.803, 6.274, 30.026], [-9.104, 3.089, 29.21], [-2.932, 0.886, 31.212], [0.05, 1.865, 30.982], [-2.446, 8.41, 30.805], [3.268, 3.027, 30.883], [-5.592, 7.252, 31.13]]}}, {"contact_face": "(001)", "contact_strains_percent": [0.1, -6.3], "area_angstrom2": 112.7, "formula": "Al28Au77Ga42In35P56", "electron_barrier_eV": 1.28, "hole_barrier_eV": 0.95, "interface_energy_J_per_m2": 0.46, "k_mesh": [4, 2, 1], "largest_force_eV_per_angstrom": 0.054, "relaxation_settled": true, "thickest_mixed_layer_angstrom": 2.6, "contact_atoms": 119, "contact_atoms_over_3.6_angstrom_from_the_semiconductors": 87, "structure_from_the_learned_potential": {"lattice_angstrom": [[-8.024, 4.012, 0.0], [-4.012, -12.035, 0.0], [0.064, -1.555, 43.641]], "species": ["Au", "Au", "Au", "Au", "Au", "Au", "Au", "Ga", "Ga", "Au", "Ga", "Ga", "Ga", "Au", "In", "Ga", "Au", "Au", "Au", "Au", "Au", "Au", "Ga", "Ga", "Au", "In", "In", "In", "In", "In", "In", "Au", "P", "P", "P", "P", "P", "P", "P", "Al", "Al", "Al", "Al", "Al", "Al", "Al", "P", "P", "P", "P", "P", "P", "P", "In", "In", "In", "In", "In", "In", "In", "P", "P", "P", "P", "P", "P", "P", "Al", "Al", "Al", "Al", "Al", "Al", "Al", "P", "P", "P", "P", "P", "P", "P", "In", "In", "In", "In", "In", "In", "In", "P", "P", "P", "P", "P", "P", "P", "Al", "Al", "Al", "Al", "Al", "Al", "Al", "P", "P", "P", "P", "P", "P", "P", "In", "In", "In", "In", "In", "In", "In", "P", "P", "P", "P", "P", "P", "P", "Al", "Al", "Al", "Al", "Al", "Al", "Al", "P", "P", "P", "P", "P", "P", "P", "In", "In", "In", "In", "In", "In", "In", "Au", "Au", "Ga", "Au", "Au", "Au", "Au", "Au", "Au", "Ga", "Au", "Ga", "Ga", "Ga", "Ga", "Ga", "Au", "Ga", "Ga", "Au", "Ga", "Au", "Au", "Au", "Au", "Au", "Au", "Au", "Au", "Au", "Au", "Au", "Au", "Au", "Ga", "Ga", "Ga", "Ga", "Ga", "Ga", "Ga", "Ga", "Au", "Au", "Au", "Au", "Au", "Au", "Au", "Au", "Au", "Au", "Au", "Au", "Au", "Au", "Au", "Au", "Ga", "Ga", "Ga", "Ga", "Ga", "Ga", "Ga", "Ga", "Au", "Au", "Au", "Au", "Au", "Au", "Au", "Au", "Au", "Au", "Au", "Au", "Au", "Au", "Au", "Au", "Ga", "Ga", "Ga", "Ga", "Ga", "Ga", "Ga", "Ga", "Au", "Au", "Au", "Au"], "cartesian_positions_angstrom": [[-6.445, -2.875, -14.632], [-8.986, -9.448, -14.251], [-6.766, 0.003, -14.567], [-9.308, -6.307, -14.211], [-6.419, -5.893, -14.193], [-3.95, -0.245, -13.947], [-9.465, -2.133, -13.994], [-7.374, 2.257, -13.31], [-3.997, -2.804, -13.52], [-6.122, -10.009, -13.557], [-8.117, -4.183, -13.087], [-3.523, -9.784, -13.012], [-4.051, -6.18, -12.877], [-1.811, -1.562, -12.478], [-7.613, -7.823, -12.342], [-8.258, -0.485, -12.428], [-10.239, -7.923, -11.782], [-5.525, -4.112, -11.902], [-10.394, -3.891, -11.701], [-5.93, 0.161, -11.764], [-2.645, -4.247, -11.732], [-5.121, -8.146, -11.475], [-4.697, -11.564, -11.433], [-3.46, 0.647, -11.518], [-7.915, -3.993, -10.518], [-5.947, -1.963, -10.058], [-6.012, 2.139, -9.88], [-10.024, -5.997, -9.826], [-2.025, -2.254, -9.866], [-5.945, -6.077, -9.883], [-1.996, -5.953, -9.739], [-6.052, -10.459, -9.669], [-8.038, 2.006, -8.324], [-4.079, -10.01, -8.33], [-8.004, -9.998, -8.315], [-4.037, -1.991, -8.332], [-7.922, -1.979, -8.29], [-7.977, -6.031, -8.269], [-4.019, -6.006, -8.211], [-4.016, 0.036, -7.03], [-4.029, -12.006, -7.02], [-7.991, 0.028, -6.987], [-7.998, -4.001, -6.993], [-4.026, -8.042, -6.983], [-8.014, -8.049, -6.977], [-4.018, -3.977, -6.984], [-10.042, -8.029, -5.704], [-10.02, -4.014, -5.705], [-1.992, -4.005, -5.706], [-6.018, -8.028, -5.676], [-6.009, -4.006, -5.68], [-5.999, 0.001, -5.691], [-2.015, -0.002, -5.707], [-6.018, 2.006, -4.14], [-10.03, -6.018, -4.14], [-10.03, -2.006, -4.14], [-6.018, -10.03, -4.14], [-6.018, -6.018, -4.14], [-6.018, -2.006, -4.14], [-2.006, -2.006, -4.14], [-4.012, 2.006, -2.588], [-8.024, -6.018, -2.588], [-8.024, -2.006, -2.588], [-4.012, -10.03, -2.588], [-4.012, -6.018, -2.588], [-4.012, -2.006, -2.588], [-8.024, 2.006, -2.588], [-8.024, -8.024, -1.294], [-8.024, -4.012, -1.294], [-8.024, 0.0, -1.294], [-4.012, -8.024, -1.294], [-4.012, -4.012, -1.294], [-4.012, 0.0, -1.294], [0.0, 0.0, -1.294], [-10.03, -8.024, 0.0], [-10.03, -4.012, 0.0], [-2.006, -4.012, 0.0], [-6.018, -8.024, 0.0], [-6.018, -4.012, 0.0], [-6.018, 0.0, 0.0], [-2.006, 0.0, 0.0], [-6.018, 2.006, 1.552], [-10.03, -6.018, 1.552], [-10.03, -2.006, 1.552], [-6.018, -10.03, 1.552], [-6.018, -6.018, 1.552], [-6.018, -2.006, 1.552], [-2.006, -2.006, 1.552], [-4.012, 2.006, 3.104], [-8.024, -6.018, 3.104], [-8.024, -2.006, 3.104], [-4.012, -10.03, 3.104], [-4.012, -6.018, 3.104], [-4.012, -2.006, 3.104], [-8.024, 2.006, 3.104], [-8.024, -8.024, 4.398], [-8.024, -4.012, 4.398], [-8.024, 0.0, 4.398], [-4.012, -8.024, 4.398], [-4.012, -4.012, 4.398], [-4.012, 0.0, 4.398], [0.0, 0.0, 4.398], [-10.032, -8.029, 5.69], [-10.028, -4.026, 5.689], [-2.005, -4.016, 5.692], [-6.015, -8.028, 5.688], [-6.019, -4.017, 5.694], [-6.017, -0.011, 5.698], [-2.006, 0.003, 5.689], [-10.029, -2.018, 7.239], [-6.022, -6.025, 7.251], [-6.008, -10.028, 7.253], [-6.023, 2.002, 7.249], [-2.016, -2.0, 7.244], [-6.029, -2.018, 7.264], [-10.037, -6.028, 7.256], [-4.005, -6.055, 8.792], [-8.027, -6.034, 8.804], [-8.02, -10.005, 8.793], [-8.036, 2.006, 8.797], [-8.043, -2.016, 8.816], [-4.013, -2.034, 8.808], [-4.01, -10.047, 8.828], [-4.019, 0.012, 10.054], [-8.041, -4.036, 10.105], [-4.002, -8.036, 10.128], [-3.986, -4.065, 10.097], [-8.064, 0.006, 10.1], [-7.989, 3.99, 10.133], [-8.028, -8.019, 10.135], [-2.021, -0.03, 11.346], [-10.032, -4.073, 11.426], [-6.036, 0.09, 11.327], [-6.005, -4.062, 11.343], [-6.016, -8.004, 11.432], [-2.012, -4.088, 11.46], [-10.001, -8.04, 11.467], [-5.909, -1.962, 12.764], [-6.122, -10.056, 12.918], [-9.926, -2.124, 13.075], [-2.217, -2.023, 12.953], [-10.153, -6.032, 13.103], [-6.024, -5.999, 13.04], [-6.052, 1.988, 13.084], [-7.663, -2.613, 14.728], [-4.161, -1.384, 14.78], [-8.156, -0.156, 15.019], [-4.215, -10.784, 14.718], [-8.148, 2.369, 14.804], [-4.0, -5.876, 14.87], [-3.987, 1.504, 14.807], [-8.046, -5.609, 14.838], [-10.138, -3.813, 15.61], [-5.32, -3.734, 15.31], [-2.49, -3.4, 15.712], [-7.673, -8.031, 15.346], [-4.622, -8.423, 15.588], [-2.028, -0.156, 15.988], [-2.132, -5.556, 17.066], [-4.981, -0.056, 16.818], [-5.027, 2.813, 17.177], [-11.033, -7.699, 16.757], [-7.639, -3.975, 17.033], [-7.463, -1.076, 17.409], [-7.375, 1.56, 17.302], [-9.47, -5.746, 17.541], [-5.446, -5.444, 17.354], [-4.568, -2.564, 17.598], [-6.224, -8.162, 17.546], [-2.918, 1.141, 18.105], [-4.124, -10.111, 18.621], [-0.88, -0.794, 18.511], [-1.826, -3.479, 18.593], [-3.395, -7.386, 18.291], [-8.424, -8.68, 19.845], [-5.623, 0.618, 19.3], [-6.979, -3.082, 19.294], [-7.321, -6.044, 19.373], [-9.948, -6.548, 20.024], [-6.946, 2.664, 20.254], [-7.884, -0.475, 20.052], [-9.442, -3.371, 19.994], [-6.018, -9.537, 20.392], [-3.081, -0.64, 20.042], [-4.125, -3.483, 19.938], [-4.841, -6.304, 20.12], [-4.241, -11.402, 21.38], [-1.29, -2.14, 21.188], [-2.35, -5.052, 20.981], [-3.61, -8.566, 21.086], [-6.943, -7.334, 21.893], [-4.019, 1.182, 21.769], [-5.2, -1.507, 21.229], [-6.06, -4.351, 21.617], [-9.692, -8.25, 22.431], [-6.832, 0.826, 22.256], [-7.979, -2.153, 22.043], [-8.939, -5.142, 21.977], [-5.741, -9.594, 23.127], [-2.267, -0.375, 23.352], [-3.384, -3.102, 22.913], [-4.329, -6.353, 22.755], [-3.8, -11.59, 23.954], [-0.78, -2.495, 23.816], [-1.977, -5.368, 23.583], [-2.941, -8.511, 23.597], [-7.956, -8.758, 24.265], [-4.965, 0.419, 24.116], [-5.924, -2.45, 23.722], [-7.051, -5.55, 23.817], [-9.502, -6.53, 24.794], [-6.416, 2.495, 25.036], [-7.637, -0.678, 24.745], [-8.604, -3.529, 24.488], [-2.813, 1.39, 25.761], [-3.905, -1.596, 25.389], [-4.89, -4.563, 24.95], [-5.819, -7.463, 25.123], [-4.067, -9.667, 25.647], [-1.021, -0.906, 26.004], [-2.114, -3.757, 25.759], [-3.085, -6.75, 25.577], [-8.027, -8.252, 26.892], [-5.716, 0.22, 26.729], [-6.402, -2.688, 26.51], [-7.484, -5.405, 26.512], [-9.803, -6.002, 27.517], [-6.502, 2.51, 27.69], [-8.263, -0.218, 27.494], [-8.904, -3.23, 27.131], [-6.111, -9.683, 28.13], [-3.145, -0.326, 27.691], [-4.025, -3.263, 27.549], [-5.085, -6.178, 27.392], [-3.922, -11.304, 28.08], [-0.933, -2.013, 28.66], [-2.578, -5.464, 28.145], [-3.813, -8.349, 28.196]]}, "structure_relaxed_in_r2scan": {"lattice_angstrom": [[-8.024, 4.012, 0.0], [-4.012, -12.035, 0.0], [0.069, -1.67, 43.579]], "species": ["Au", "Au", "Au", "Au", "Au", "Au", "Au", "Ga", "Ga", "Au", "Ga", "Ga", "Ga", "Au", "In", "Ga", "Au", "Au", "Au", "Au", "Au", "Au", "Ga", "Ga", "Au", "In", "In", "In", "In", "In", "In", "Au", "P", "P", "P", "P", "P", "P", "P", "Al", "Al", "Al", "Al", "Al", "Al", "Al", "P", "P", "P", "P", "P", "P", "P", "In", "In", "In", "In", "In", "In", "In", "P", "P", "P", "P", "P", "P", "P", "Al", "Al", "Al", "Al", "Al", "Al", "Al", "P", "P", "P", "P", "P", "P", "P", "In", "In", "In", "In", "In", "In", "In", "P", "P", "P", "P", "P", "P", "P", "Al", "Al", "Al", "Al", "Al", "Al", "Al", "P", "P", "P", "P", "P", "P", "P", "In", "In", "In", "In", "In", "In", "In", "P", "P", "P", "P", "P", "P", "P", "Al", "Al", "Al", "Al", "Al", "Al", "Al", "P", "P", "P", "P", "P", "P", "P", "In", "In", "In", "In", "In", "In", "In", "Au", "Au", "Ga", "Au", "Au", "Au", "Au", "Au", "Au", "Ga", "Au", "Ga", "Ga", "Ga", "Ga", "Ga", "Au", "Ga", "Ga", "Au", "Ga", "Au", "Au", "Au", "Au", "Au", "Au", "Au", "Au", "Au", "Au", "Au", "Au", "Au", "Ga", "Ga", "Ga", "Ga", "Ga", "Ga", "Ga", "Ga", "Au", "Au", "Au", "Au", "Au", "Au", "Au", "Au", "Au", "Au", "Au", "Au", "Au", "Au", "Au", "Au", "Ga", "Ga", "Ga", "Ga", "Ga", "Ga", "Ga", "Ga", "Au", "Au", "Au", "Au", "Au", "Au", "Au", "Au", "Au", "Au", "Au", "Au", "Au", "Au", "Au", "Au", "Ga", "Ga", "Ga", "Ga", "Ga", "Ga", "Ga", "Ga", "Au", "Au", "Au", "Au"], "cartesian_positions_angstrom": [[-6.405, -2.792, -14.576], [-8.932, -9.234, -14.329], [-6.714, 0.108, -14.591], [-9.357, -6.277, -14.186], [-6.478, -5.865, -14.136], [-3.932, -0.188, -13.931], [-9.613, -2.208, -14.031], [-7.298, 2.335, -13.367], [-4.057, -2.758, -13.434], [-6.169, -9.988, -13.518], [-8.139, -4.137, -13.172], [-3.58, -9.833, -12.969], [-4.11, -6.155, -12.817], [-1.786, -1.624, -12.585], [-7.638, -7.74, -12.229], [-8.21, -0.673, -12.543], [-10.272, -7.931, -11.758], [-5.494, -4.099, -11.821], [-10.44, -3.925, -11.665], [-5.946, 0.107, -11.79], [-2.575, -4.244, -11.78], [-5.138, -8.16, -11.42], [-4.763, -11.636, -11.462], [-3.498, 0.755, -11.54], [-7.947, -4.016, -10.628], [-6.001, -1.96, -10.017], [-5.993, 2.105, -9.891], [-9.991, -6.046, -9.797], [-2.003, -2.285, -9.889], [-5.963, -6.054, -9.853], [-1.977, -5.929, -9.737], [-6.05, -10.466, -9.66], [-8.024, 1.989, -8.337], [-4.071, -10.035, -8.338], [-7.997, -10.012, -8.31], [-4.028, -1.997, -8.362], [-7.935, -1.988, -8.262], [-7.972, -6.039, -8.23], [-4.011, -6.026, -8.221], [-4.008, 0.016, -7.032], [-4.032, -12.033, -7.023], [-7.992, 0.028, -6.978], [-8.004, -4.007, -6.969], [-4.027, -8.061, -6.987], [-8.013, -8.062, -6.962], [-4.014, -3.98, -6.996], [-10.047, -8.03, -5.706], [-10.029, -4.017, -5.701], [-1.996, -4.005, -5.705], [-6.014, -8.03, -5.676], [-6.004, -4.005, -5.682], [-5.994, 0.0, -5.691], [-2.014, -0.004, -5.706], [-6.018, 2.006, -4.14], [-10.03, -6.018, -4.14], [-10.03, -2.006, -4.14], [-6.018, -10.03, -4.14], [-6.018, -6.018, -4.14], [-6.018, -2.006, -4.14], [-2.006, -2.006, -4.14], [-4.012, 2.006, -2.588], [-8.024, -6.018, -2.588], [-8.024, -2.006, -2.588], [-4.012, -10.03, -2.588], [-4.012, -6.018, -2.588], [-4.012, -2.006, -2.588], [-8.024, 2.006, -2.588], [-8.024, -8.024, -1.294], [-8.024, -4.012, -1.294], [-8.024, 0.0, -1.294], [-4.012, -8.024, -1.294], [-4.012, -4.012, -1.294], [-4.012, 0.0, -1.294], [0.0, 0.0, -1.294], [-10.03, -8.024, 0.0], [-10.03, -4.012, 0.0], [-2.006, -4.012, 0.0], [-6.018, -8.024, 0.0], [-6.018, -4.012, 0.0], [-6.018, 0.0, 0.0], [-2.006, 0.0, 0.0], [-6.018, 2.006, 1.552], [-10.03, -6.018, 1.552], [-10.03, -2.006, 1.552], [-6.018, -10.03, 1.552], [-6.018, -6.018, 1.552], [-6.018, -2.006, 1.552], [-2.006, -2.006, 1.552], [-4.012, 2.006, 3.104], [-8.024, -6.018, 3.104], [-8.024, -2.006, 3.104], [-4.012, -10.03, 3.104], [-4.012, -6.018, 3.104], [-4.012, -2.006, 3.104], [-8.024, 2.006, 3.104], [-8.024, -8.024, 4.398], [-8.024, -4.012, 4.398], [-8.024, 0.0, 4.398], [-4.012, -8.024, 4.398], [-4.012, -4.012, 4.398], [-4.012, 0.0, 4.398], [0.0, 0.0, 4.398], [-10.032, -8.022, 5.699], [-10.028, -4.021, 5.691], [-2.005, -4.013, 5.695], [-6.015, -8.021, 5.694], [-6.018, -4.012, 5.699], [-6.016, -0.008, 5.703], [-2.005, 0.005, 5.694], [-10.019, -2.015, 7.237], [-6.019, -6.019, 7.253], [-5.998, -10.024, 7.25], [-6.015, 2.003, 7.251], [-2.01, -2.002, 7.243], [-6.017, -2.015, 7.266], [-10.033, -6.017, 7.257], [-3.998, -6.046, 8.788], [-8.026, -6.017, 8.806], [-8.007, -10.002, 8.79], [-8.031, 2.005, 8.796], [-8.033, -2.008, 8.814], [-4.002, -2.03, 8.814], [-4.006, -10.03, 8.828], [-4.004, 0.017, 10.055], [-8.035, -4.018, 10.111], [-4.003, -8.019, 10.131], [-3.98, -4.064, 10.097], [-8.046, 0.006, 10.103], [-7.985, 3.997, 10.113], [-8.019, -8.01, 10.124], [-1.998, 0.006, 11.354], [-10.03, -4.035, 11.439], [-6.016, 0.091, 11.33], [-5.996, -4.049, 11.352], [-6.017, -7.964, 11.442], [-2.002, -4.083, 11.47], [-10.004, -8.056, 11.437], [-5.842, -1.954, 12.767], [-6.116, -10.011, 12.928], [-9.884, -2.093, 13.107], [-2.252, -2.002, 12.911], [-10.178, -6.051, 13.031], [-6.074, -5.966, 13.065], [-6.054, 1.988, 13.085], [-7.627, -2.606, 14.686], [-4.104, -1.38, 14.796], [-8.138, -0.165, 15.045], [-4.199, -10.773, 14.71], [-8.149, 2.373, 14.81], [-4.019, -5.888, 14.873], [-3.974, 1.487, 14.812], [-8.157, -5.659, 14.836], [-10.08, -3.702, 15.71], [-5.315, -3.732, 15.335], [-2.492, -3.467, 15.652], [-7.706, -8.056, 15.369], [-4.556, -8.41, 15.6], [-1.998, -0.159, 16.014], [-2.076, -5.488, 17.125], [-4.907, -0.045, 16.841], [-5.084, 2.795, 17.187], [-11.078, -7.711, 16.796], [-7.629, -3.981, 16.944], [-7.414, -1.085, 17.405], [-7.443, 1.552, 17.373], [-9.454, -5.758, 17.539], [-5.427, -5.369, 17.437], [-4.523, -2.543, 17.59], [-6.208, -8.086, 17.496], [-2.88, 1.239, 18.063], [-4.112, -10.024, 18.564], [-0.901, -0.728, 18.539], [-1.795, -3.451, 18.658], [-3.389, -7.27, 18.33], [-8.458, -8.638, 19.87], [-5.607, 0.711, 19.3], [-7.032, -3.168, 19.257], [-7.348, -6.08, 19.391], [-9.987, -6.493, 20.025], [-6.984, 2.718, 20.284], [-7.834, -0.576, 20.01], [-9.474, -3.307, 20.041], [-6.011, -9.48, 20.338], [-3.166, -0.655, 19.92], [-4.148, -3.479, 19.924], [-4.853, -6.25, 20.149], [-4.287, -11.335, 21.364], [-1.342, -2.067, 21.172], [-2.337, -4.975, 21.039], [-3.62, -8.538, 21.112], [-6.907, -7.395, 21.922], [-3.913, 1.214, 21.73], [-5.285, -1.465, 21.16], [-6.069, -4.339, 21.607], [-9.704, -8.1, 22.413], [-6.829, 0.81, 22.134], [-7.998, -2.183, 22.067], [-8.92, -5.121, 21.992], [-5.689, -9.599, 23.223], [-2.272, -0.355, 23.389], [-3.475, -3.015, 22.815], [-4.344, -6.347, 22.764], [-3.787, -11.583, 23.972], [-0.835, -2.532, 23.706], [-2.001, -5.425, 23.623], [-2.927, -8.507, 23.638], [-7.968, -8.715, 24.25], [-4.92, 0.386, 24.009], [-5.949, -2.502, 23.711], [-7.027, -5.585, 23.833], [-9.458, -6.512, 24.842], [-6.448, 2.372, 24.824], [-7.57, -0.634, 24.651], [-8.552, -3.528, 24.524], [-2.804, 1.406, 25.751], [-3.933, -1.622, 25.334], [-4.826, -4.6, 24.937], [-5.785, -7.471, 25.216], [-4.032, -9.697, 25.693], [-1.014, -0.945, 25.973], [-2.097, -3.757, 25.689], [-3.041, -6.814, 25.66], [-8.068, -8.267, 26.884], [-5.724, 0.183, 26.694], [-6.352, -2.75, 26.47], [-7.466, -5.437, 26.563], [-9.823, -5.973, 27.597], [-6.501, 2.532, 27.471], [-8.262, -0.27, 27.412], [-8.828, -3.159, 27.176], [-6.221, -9.782, 28.144], [-3.173, -0.402, 27.601], [-3.972, -3.307, 27.516], [-5.049, -6.188, 27.46], [-3.963, -11.365, 28.056], [-0.911, -2.072, 28.593], [-2.556, -5.446, 28.188], [-3.952, -8.436, 28.206]]}}, {"contact_face": "(001)", "contact_strains_percent": [0.1, -6.3], "area_angstrom2": 112.7, "formula": "Al28Au82Ga40In35P56", "electron_barrier_eV": 1.29, "hole_barrier_eV": 0.94, "interface_energy_J_per_m2": 0.49, "k_mesh": [4, 2, 1], "largest_force_eV_per_angstrom": 0.05, "relaxation_settled": true, "thickest_mixed_layer_angstrom": 0.0, "contact_atoms": 122, "contact_atoms_over_3.6_angstrom_from_the_semiconductors": 97, "structure_from_the_learned_potential": {"lattice_angstrom": [[4.012, 8.024, 0.0], [-12.035, 4.012, 0.0], [3.451, 1.403, 44.12]], "species": ["Au", "Au", "Au", "Au", "Ga", "Ga", "Ga", "Ga", "Ga", "Ga", "Ga", "Ga", "Au", "Au", "Au", "Au", "Au", "Au", "Au", "Au", "Au", "Au", "In", "In", "In", "In", "In", "In", "In", "P", "P", "P", "P", "P", "P", "P", "Al", "Al", "Al", "Al", "Al", "Al", "Al", "P", "P", "P", "P", "P", "P", "P", "In", "In", "In", "In", "In", "In", "In", "P", "P", "P", "P", "P", "P", "P", "Al", "Al", "Al", "Al", "Al", "Al", "Al", "P", "P", "P", "P", "P", "P", "P", "In", "In", "In", "In", "In", "In", "In", "P", "P", "P", "P", "P", "P", "P", "Al", "Al", "Al", "Al", "Al", "Al", "Al", "P", "P", "P", "P", "P", "P", "P", "In", "In", "In", "In", "In", "In", "In", "P", "P", "P", "P", "P", "P", "P", "Al", "Al", "Al", "Al", "Al", "Al", "Al", "P", "P", "P", "P", "P", "P", "P", "In", "In", "In", "In", "In", "In", "In", "Au", "Au", "Au", "Au", "Au", "Au", "Au", "Ga", "Ga", "Ga", "Au", "Ga", "Ga", "Au", "Ga", "Ga", "Ga", "Au", "Au", "Au", "Au", "Au", "Au", "Au", "Au", "Au", "Au", "Au", "Au", "Au", "Au", "Au", "Ga", "Ga", "Ga", "Ga", "Ga", "Ga", "Ga", "Ga", "Au", "Au", "Au", "Au", "Au", "Au", "Au", "Au", "Au", "Au", "Au", "Au", "Au", "Au", "Au", "Au", "Ga", "Ga", "Ga", "Ga", "Ga", "Ga", "Ga", "Ga", "Au", "Au", "Au", "Au", "Au", "Au", "Au", "Au", "Au", "Au", "Au", "Au", "Au", "Au", "Au", "Au", "Ga", "Ga", "Ga", "Ga", "Ga", "Ga", "Ga", "Ga", "Au", "Au", "Au", "Au", "Au", "Au", "Au", "Au", "Au", "Au", "Au", "Au"], "cartesian_positions_angstrom": [[-1.6, 0.576, -14.441], [-4.863, 1.764, -14.088], [-6.845, 11.599, -14.319], [-7.796, 2.58, -13.751], [0.176, 7.199, -13.69], [-3.029, 8.145, -13.47], [-10.13, 6.107, -13.53], [-5.878, 9.264, -13.516], [-8.647, 10.124, -13.095], [-4.473, 3.978, -12.551], [-7.607, 5.848, -12.97], [-0.286, 4.04, -12.4], [-4.987, 6.619, -12.677], [-2.33, 5.524, -12.466], [-2.464, 2.516, -12.43], [0.038, 1.326, -12.023], [-9.881, 8.121, -11.737], [-9.48, 4.108, -11.747], [1.795, 7.672, -11.763], [-6.708, 3.909, -11.471], [-1.16, 8.19, -11.719], [-7.082, 8.18, -11.585], [-6.024, 6.123, -9.96], [-6.045, 10.151, -9.984], [-1.959, 6.348, -9.896], [-10.026, 6.089, -9.877], [-2.026, 1.582, -9.822], [-6.009, 1.891, -9.838], [1.995, 5.939, -9.748], [-4.001, 6.053, -8.382], [-8.0, 6.03, -8.304], [-4.057, 9.994, -8.325], [-0.007, 2.014, -8.292], [-7.984, 10.068, -8.267], [-3.995, 2.018, -8.268], [-0.043, 6.006, -8.244], [-8.005, 3.996, -7.032], [-4.038, 8.024, -7.007], [-8.012, 8.041, -7.002], [-3.986, 4.047, -7.032], [-12.007, 4.032, -6.968], [-0.027, 4.004, -6.974], [-0.001, 8.035, -6.961], [-9.993, 4.013, -5.693], [2.006, 4.011, -5.706], [-5.998, 4.013, -5.725], [-6.022, 8.016, -5.688], [2.018, 8.025, -5.685], [-2.02, 4.015, -5.687], [-2.028, 8.023, -5.698], [-6.018, 10.03, -4.14], [-10.03, 6.018, -4.14], [-2.006, 10.03, -4.14], [-6.018, 6.018, -4.14], [2.006, 6.018, -4.14], [-2.006, 2.006, -4.14], [-2.006, 6.018, -4.14], [-4.012, 10.03, -2.588], [-8.024, 6.018, -2.588], [-4.012, 2.006, -2.588], [-4.012, 6.018, -2.588], [-8.024, 10.03, -2.588], [0.0, 2.006, -2.588], [0.0, 6.018, -2.588], [-8.024, 4.012, -1.294], [-8.024, 8.024, -1.294], [-4.012, 4.012, -1.294], [-4.012, 8.024, -1.294], [0.0, 0.0, -1.294], [0.0, 4.012, -1.294], [0.0, 8.024, -1.294], [-10.03, 4.012, 0.0], [2.006, 4.012, 0.0], [-6.018, 4.012, 0.0], [-6.018, 8.024, 0.0], [2.006, 8.024, 0.0], [-2.006, 4.012, 0.0], [-2.006, 8.024, 0.0], [-6.018, 10.03, 1.552], [-10.03, 6.018, 1.552], [-2.006, 10.03, 1.552], [-6.018, 6.018, 1.552], [2.006, 6.018, 1.552], [-2.006, 2.006, 1.552], [-2.006, 6.018, 1.552], [-4.012, 10.03, 3.104], [-8.024, 6.018, 3.104], [-4.012, 2.006, 3.104], [-4.012, 6.018, 3.104], [-8.024, 10.03, 3.104], [0.0, 2.006, 3.104], [0.0, 6.018, 3.104], [-8.024, 4.012, 4.398], [-8.024, 8.024, 4.398], [-4.012, 4.012, 4.398], [-4.012, 8.024, 4.398], [0.0, 0.0, 4.398], [0.0, 4.012, 4.398], [0.0, 8.024, 4.398], [-10.033, 4.022, 5.688], [2.006, 4.014, 5.692], [-6.018, 4.0, 5.683], [-6.018, 8.024, 5.689], [2.005, 8.024, 5.701], [-2.004, 3.998, 5.695], [-2.003, 8.0, 5.693], [-6.023, 6.008, 7.232], [-6.005, 1.991, 7.236], [-10.041, 6.023, 7.254], [-6.03, 10.039, 7.24], [-2.013, 5.997, 7.265], [1.988, 6.015, 7.26], [-1.998, 2.005, 7.273], [-4.009, 10.016, 8.765], [-8.024, 6.014, 8.786], [-4.033, 5.965, 8.798], [-4.014, 1.992, 8.814], [-8.031, 10.055, 8.8], [0.009, 2.033, 8.844], [-0.011, 5.985, 8.835], [-4.046, 7.996, 10.042], [-7.981, 3.995, 10.069], [-8.028, 8.032, 10.069], [-0.008, 8.003, 10.106], [-4.015, 3.98, 10.146], [-12.01, 4.03, 10.123], [-0.018, 4.013, 10.198], [-2.059, 7.978, 11.32], [-6.04, 7.983, 11.346], [-9.958, 3.968, 11.362], [2.009, 8.063, 11.396], [-6.023, 3.988, 11.444], [-9.985, 8.072, 11.433], [-2.046, 3.979, 11.508], [-5.945, 9.971, 12.942], [-2.194, 9.943, 12.932], [-2.213, 6.058, 12.991], [-6.053, 6.034, 13.006], [2.148, 6.092, 13.008], [-9.878, 5.999, 12.894], [-2.209, 1.965, 13.097], [-0.071, 6.534, 14.586], [-4.105, 9.214, 14.77], [-7.839, 10.693, 14.746], [0.122, 1.57, 14.606], [-0.292, 9.414, 14.773], [-4.104, 6.242, 14.91], [-7.982, 5.877, 14.88], [0.184, 4.062, 15.153], [-7.394, 3.464, 15.647], [-4.42, 3.796, 15.708], [-2.026, 2.83, 15.915], [-8.018, 8.322, 15.545], [-9.959, 4.424, 15.859], [1.933, 5.737, 16.449], [-1.897, 6.836, 16.393], [2.888, 8.186, 16.509], [-4.887, 7.783, 16.906], [-5.954, 10.137, 17.004], [0.325, 8.051, 17.201], [-2.279, 9.329, 16.913], [-6.008, 5.392, 17.037], [-9.851, 6.835, 16.898], [-2.876, 4.901, 17.708], [-0.124, 4.039, 17.844], [-7.649, 3.393, 18.286], [-10.997, 4.528, 18.267], [-1.724, 1.691, 18.533], [-4.511, 2.77, 18.479], [-7.275, 7.825, 18.055], [2.269, 5.214, 19.145], [-0.57, 6.372, 19.343], [-3.327, 7.397, 18.966], [-4.423, 9.566, 19.856], [-7.413, 10.239, 19.28], [1.682, 7.638, 19.895], [-1.228, 8.804, 19.922], [-7.208, 5.618, 19.493], [-10.397, 6.628, 19.692], [-1.365, 3.724, 20.162], [-4.332, 4.821, 20.055], [-9.179, 4.195, 20.593], [-0.115, 0.908, 20.882], [-3.116, 1.972, 21.073], [-6.223, 3.069, 20.895], [-5.441, 7.025, 20.824], [-8.27, 7.597, 20.926], [0.704, 4.623, 21.521], [-2.372, 5.723, 21.507], [-6.314, 9.743, 21.584], [2.895, 6.44, 21.904], [-0.06, 7.457, 22.059], [-3.022, 8.5, 21.893], [-7.23, 5.269, 22.428], [-10.271, 6.196, 22.602], [-1.28, 3.127, 22.95], [-4.242, 4.041, 22.818], [-9.384, 3.721, 23.208], [-0.393, 0.526, 23.415], [-3.406, 1.495, 23.591], [-6.415, 2.575, 23.42], [-6.575, 7.677, 23.313], [-9.546, 8.576, 23.648], [-0.614, 5.584, 23.811], [-3.617, 6.663, 23.661], [-4.634, 9.293, 24.141], [-7.494, 10.171, 24.312], [1.518, 7.168, 24.512], [-1.523, 8.159, 24.523], [-8.474, 6.498, 24.86], [0.54, 3.502, 25.125], [-2.62, 4.566, 25.323], [-5.593, 5.547, 24.843], [-7.734, 3.674, 25.357], [-10.684, 4.666, 25.355], [-1.654, 1.719, 25.52], [-4.744, 2.712, 25.484], [-6.416, 8.084, 26.093], [2.497, 5.182, 26.369], [-0.477, 6.035, 26.494], [-3.499, 7.156, 26.326], [-4.462, 9.621, 26.901], [-7.346, 10.489, 27.008], [1.684, 7.65, 27.087], [-1.411, 8.636, 27.105], [-7.208, 5.558, 27.123], [-10.138, 6.586, 27.166], [-1.174, 3.619, 27.424], [-4.089, 4.584, 27.525], [-9.295, 3.884, 27.87], [-0.204, 0.92, 27.882], [-3.288, 2.024, 28.041], [-6.231, 3.042, 27.916], [-5.275, 6.683, 28.502], [-8.162, 7.771, 28.447], [0.807, 4.611, 28.83], [-2.485, 5.856, 29.36], [-6.22, 9.763, 29.416], [2.942, 6.418, 29.256], [-0.06, 7.39, 28.991], [-3.279, 8.672, 29.046]]}, "structure_relaxed_in_r2scan": {"lattice_angstrom": [[4.012, 8.024, 0.0], [-12.035, 4.012, 0.0], [3.378, 1.493, 44.059]], "species": ["Au", "Au", "Au", "Au", "Ga", "Ga", "Ga", "Ga", "Ga", "Ga", "Ga", "Ga", "Au", "Au", "Au", "Au", "Au", "Au", "Au", "Au", "Au", "Au", "In", "In", "In", "In", "In", "In", "In", "P", "P", "P", "P", "P", "P", "P", "Al", "Al", "Al", "Al", "Al", "Al", "Al", "P", "P", "P", "P", "P", "P", "P", "In", "In", "In", "In", "In", "In", "In", "P", "P", "P", "P", "P", "P", "P", "Al", "Al", "Al", "Al", "Al", "Al", "Al", "P", "P", "P", "P", "P", "P", "P", "In", "In", "In", "In", "In", "In", "In", "P", "P", "P", "P", "P", "P", "P", "Al", "Al", "Al", "Al", "Al", "Al", "Al", "P", "P", "P", "P", "P", "P", "P", "In", "In", "In", "In", "In", "In", "In", "P", "P", "P", "P", "P", "P", "P", "Al", "Al", "Al", "Al", "Al", "Al", "Al", "P", "P", "P", "P", "P", "P", "P", "In", "In", "In", "In", "In", "In", "In", "Au", "Au", "Au", "Au", "Au", "Au", "Au", "Ga", "Ga", "Ga", "Au", "Ga", "Ga", "Au", "Ga", "Ga", "Ga", "Au", "Au", "Au", "Au", "Au", "Au", "Au", "Au", "Au", "Au", "Au", "Au", "Au", "Au", "Au", "Ga", "Ga", "Ga", "Ga", "Ga", "Ga", "Ga", "Ga", "Au", "Au", "Au", "Au", "Au", "Au", "Au", "Au", "Au", "Au", "Au", "Au", "Au", "Au", "Au", "Au", "Ga", "Ga", "Ga", "Ga", "Ga", "Ga", "Ga", "Ga", "Au", "Au", "Au", "Au", "Au", "Au", "Au", "Au", "Au", "Au", "Au", "Au", "Au", "Au", "Au", "Au", "Ga", "Ga", "Ga", "Ga", "Ga", "Ga", "Ga", "Ga", "Au", "Au", "Au", "Au", "Au", "Au", "Au", "Au", "Au", "Au", "Au", "Au"], "cartesian_positions_angstrom": [[-1.618, 0.497, -14.399], [-4.822, 1.735, -14.0], [-6.85, 11.603, -14.292], [-7.83, 2.834, -13.924], [0.134, 7.213, -13.668], [-3.098, 8.356, -13.544], [-9.998, 6.141, -13.402], [-5.779, 9.299, -13.522], [-8.661, 10.117, -13.175], [-4.525, 4.024, -12.566], [-7.443, 5.621, -13.143], [-0.307, 4.019, -12.311], [-4.936, 6.664, -12.714], [-2.333, 5.511, -12.428], [-2.503, 2.523, -12.404], [0.013, 1.368, -12.086], [-9.861, 8.221, -11.734], [-9.541, 4.115, -11.73], [1.803, 7.661, -11.741], [-6.763, 3.825, -11.427], [-1.281, 8.168, -11.727], [-7.056, 8.162, -11.652], [-6.031, 6.097, -9.996], [-6.044, 10.155, -9.974], [-1.971, 6.338, -9.857], [-10.029, 6.154, -9.898], [-2.021, 1.561, -9.809], [-6.01, 1.834, -9.778], [1.991, 5.982, -9.687], [-4.03, 6.041, -8.38], [-8.003, 6.024, -8.329], [-4.069, 9.99, -8.301], [-0.002, 2.002, -8.302], [-7.967, 10.045, -8.255], [-3.987, 2.007, -8.251], [-0.055, 5.996, -8.217], [-8.013, 3.997, -7.032], [-4.047, 8.01, -7.0], [-8.011, 8.018, -6.999], [-3.999, 4.042, -7.025], [-12.003, 4.021, -6.973], [-0.037, 3.985, -6.964], [-0.002, 8.028, -6.948], [-9.999, 4.017, -5.691], [2.002, 4.008, -5.706], [-6.008, 4.014, -5.72], [-6.027, 8.015, -5.68], [2.023, 8.025, -5.685], [-2.03, 4.015, -5.679], [-2.031, 8.021, -5.693], [-6.018, 10.03, -4.14], [-10.03, 6.018, -4.14], [-2.006, 10.03, -4.14], [-6.018, 6.018, -4.14], [2.006, 6.018, -4.14], [-2.006, 2.006, -4.14], [-2.006, 6.018, -4.14], [-4.012, 10.03, -2.588], [-8.024, 6.018, -2.588], [-4.012, 2.006, -2.588], [-4.012, 6.018, -2.588], [-8.024, 10.03, -2.588], [0.0, 2.006, -2.588], [0.0, 6.018, -2.588], [-8.024, 4.012, -1.294], [-8.024, 8.024, -1.294], [-4.012, 4.012, -1.294], [-4.012, 8.024, -1.294], [0.0, 0.0, -1.294], [0.0, 4.012, -1.294], [0.0, 8.024, -1.294], [-10.03, 4.012, 0.0], [2.006, 4.012, 0.0], [-6.018, 4.012, 0.0], [-6.018, 8.024, 0.0], [2.006, 8.024, 0.0], [-2.006, 4.012, 0.0], [-2.006, 8.024, 0.0], [-6.018, 10.03, 1.552], [-10.03, 6.018, 1.552], [-2.006, 10.03, 1.552], [-6.018, 6.018, 1.552], [2.006, 6.018, 1.552], [-2.006, 2.006, 1.552], [-2.006, 6.018, 1.552], [-4.012, 10.03, 3.104], [-8.024, 6.018, 3.104], [-4.012, 2.006, 3.104], [-4.012, 6.018, 3.104], [-8.024, 10.03, 3.104], [0.0, 2.006, 3.104], [0.0, 6.018, 3.104], [-8.024, 4.012, 4.398], [-8.024, 8.024, 4.398], [-4.012, 4.012, 4.398], [-4.012, 8.024, 4.398], [0.0, 0.0, 4.398], [0.0, 4.012, 4.398], [0.0, 8.024, 4.398], [-10.035, 4.027, 5.694], [2.004, 4.021, 5.7], [-6.018, 4.004, 5.688], [-6.018, 8.028, 5.696], [2.003, 8.024, 5.709], [-2.004, 4.003, 5.702], [-2.003, 8.006, 5.701], [-6.02, 6.011, 7.234], [-6.009, 1.997, 7.239], [-10.042, 6.03, 7.256], [-6.03, 10.045, 7.239], [-2.011, 6.001, 7.266], [1.988, 6.019, 7.27], [-2.005, 2.006, 7.272], [-4.012, 10.031, 8.769], [-8.024, 6.028, 8.785], [-4.031, 5.975, 8.804], [-4.019, 1.996, 8.817], [-8.03, 10.069, 8.808], [0.001, 2.042, 8.841], [-0.016, 5.994, 8.847], [-4.048, 8.013, 10.042], [-7.994, 4.012, 10.068], [-8.029, 8.045, 10.067], [-0.018, 8.014, 10.114], [-4.023, 3.985, 10.145], [-12.019, 4.051, 10.126], [-0.03, 4.014, 10.202], [-2.068, 7.999, 11.338], [-6.038, 8.015, 11.347], [-9.967, 4.007, 11.37], [1.999, 8.071, 11.412], [-6.034, 3.996, 11.444], [-9.99, 8.087, 11.431], [-2.063, 3.988, 11.524], [-5.993, 10.006, 12.939], [-2.2, 9.965, 12.949], [-2.22, 6.074, 13.008], [-6.052, 6.051, 12.979], [2.151, 6.093, 13.012], [-9.844, 6.035, 12.908], [-2.278, 1.962, 13.104], [-0.073, 6.548, 14.607], [-4.125, 9.248, 14.772], [-7.856, 10.727, 14.758], [0.131, 1.582, 14.606], [-0.326, 9.397, 14.833], [-4.134, 6.303, 14.927], [-7.945, 5.924, 14.906], [0.228, 4.065, 15.137], [-7.319, 3.48, 15.641], [-4.448, 3.83, 15.684], [-2.028, 2.825, 15.853], [-7.997, 8.382, 15.647], [-9.927, 4.444, 15.862], [1.924, 5.751, 16.478], [-1.882, 6.814, 16.439], [2.922, 8.145, 16.539], [-4.831, 7.812, 16.944], [-5.986, 10.13, 17.007], [0.3, 8.058, 17.276], [-2.332, 9.311, 16.972], [-5.997, 5.402, 17.082], [-9.771, 6.825, 16.973], [-2.841, 4.836, 17.709], [-0.065, 4.106, 17.772], [-7.696, 3.371, 18.28], [-10.956, 4.532, 18.257], [-1.698, 1.725, 18.452], [-4.533, 2.771, 18.469], [-7.198, 7.821, 18.132], [2.335, 5.115, 19.18], [-0.589, 6.316, 19.399], [-3.321, 7.341, 18.995], [-4.422, 9.523, 19.874], [-7.397, 10.267, 19.333], [1.686, 7.613, 19.807], [-1.228, 8.782, 19.88], [-7.254, 5.606, 19.49], [-10.34, 6.576, 19.731], [-1.292, 3.708, 20.117], [-4.316, 4.816, 20.023], [-9.163, 4.176, 20.636], [-0.136, 0.91, 20.834], [-3.092, 1.982, 20.984], [-6.216, 3.025, 20.857], [-5.452, 6.976, 20.825], [-8.262, 7.567, 21.071], [0.73, 4.579, 21.516], [-2.367, 5.684, 21.54], [-6.266, 9.696, 21.637], [2.895, 6.44, 21.852], [-0.077, 7.473, 22.009], [-3.009, 8.457, 21.896], [-7.159, 5.174, 22.482], [-10.311, 6.122, 22.647], [-1.246, 3.082, 22.882], [-4.248, 4.049, 22.797], [-9.4, 3.635, 23.221], [-0.427, 0.465, 23.376], [-3.452, 1.504, 23.512], [-6.449, 2.545, 23.39], [-6.572, 7.628, 23.309], [-9.605, 8.575, 23.623], [-0.611, 5.574, 23.77], [-3.577, 6.631, 23.699], [-4.595, 9.159, 24.214], [-7.514, 10.093, 24.283], [1.464, 7.089, 24.462], [-1.503, 8.13, 24.549], [-8.509, 6.5, 24.831], [0.477, 3.504, 25.145], [-2.553, 4.503, 25.246], [-5.565, 5.547, 24.896], [-7.75, 3.652, 25.32], [-10.716, 4.633, 25.305], [-1.697, 1.667, 25.409], [-4.756, 2.733, 25.44], [-6.496, 8.059, 26.116], [2.477, 5.156, 26.355], [-0.512, 6.038, 26.565], [-3.389, 7.054, 26.417], [-4.539, 9.6, 26.904], [-7.373, 10.506, 26.967], [1.687, 7.624, 27.034], [-1.428, 8.738, 27.131], [-7.256, 5.589, 27.088], [-10.142, 6.565, 27.133], [-1.129, 3.575, 27.413], [-4.145, 4.604, 27.422], [-9.316, 3.955, 27.796], [-0.218, 0.931, 27.795], [-3.209, 2.056, 27.921], [-6.304, 3.131, 27.839], [-5.357, 6.782, 28.462], [-8.247, 7.786, 28.512], [0.818, 4.634, 28.815], [-2.319, 5.855, 29.053], [-6.223, 9.77, 29.304], [2.918, 6.476, 29.28], [-0.017, 7.515, 28.994], [-3.328, 8.77, 29.034]]}}], "notes_on_the_results": {"notes": ["in 1 of its 3 cells the two crystals have mixed, so the interface isn't abrupt: the barrier there is that of the mixed layer found, and not of the contact's own crystal and face, and the interface energy includes the heat of that reaction, as far as this thin cell and short search let it go", "the search could add or remove atoms at the chemical potentials given, as if from a reservoir, and the interface energy includes what that gained; had the two crystals been their only source, with pure elements left over or the alloy's proportions shifted, the same cells would give 0.65 J/m², or less if those elements reacted in turn", "the learned potential has this contact's own cell up to 4% from r²SCAN's, so its choice of cells, and the strain energy that the interface energy rests on, are less sure", "along (001) this ordered alloy is a stack of pure planes, and the search tried only three of each face's four endings, so which parent compound's layer meets the contact, and a surplus of up to a plane, may come from that limit or from only a slight preference"]}, "run_times": ["structure search with the learned potential PET-MAD, 3 runs (238 to 251 atoms): 784 to 1,487 s each on 16 vCPUs (AMD EPYC, Intel Xeon).", "r²SCAN relaxation in our DFT code, 3 runs (238 to 251 atoms): 286 to 417 s each on 60 vCPUs (AMD EPYC, Intel Xeon).", "r²SCAN single point in our DFT code (251 atoms): 629 s on 60 vCPUs (AMD EPYC).", "r²SCAN single point in our DFT code, 2 runs (238 to 241 atoms): 182 to 211 s each on 60 vCPUs (AMD EPYC)."]}